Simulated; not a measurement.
{"material": "amorphous Hf₄₉Zr₃₅Si₁₆ oxide", "family": "amorphous high-κ oxides", "design": {"base": "Hf", "second": "Zr", "second_percent": 35, "third": "Si", "third_percent": 16, "fourth": null, "fourth_percent": 0, "nitrogen": 0}, "nominal_atomic_percent": {"Hf": 16.33, "O": 66.67, "Si": 5.33, "Zr": 11.67}, "method": "One cell of this glass, which learned potentials quenched from the melt and DFT then relaxed. One cell's values scatter about the glass's. Springs kept the hot anions from pairing. So fast a quench leaves more disorder than a real glass has, and the composition may really crystallise or unmix. VASP then calculated the cells in r²SCAN+rVV10 at one k-point, without spin. A cell counts as relaxed if no force is over 0.15 eV/Å. A learned potential proposes how the ions follow a strain or a field, and directions in which it slides are pinned. That can leave one cell's modulus a fifth too high. The moduli are Voigt's averages, an upper bound. Neighbours are counted within 1.32 times the cation's usual distance to its three nearest anions, and their means are over the cations. The mean bond length averages each kind of bond's median. The formation energy is from the elements' crystals and molecules, whose runs had their own cutoff and k-meshes, with no correction. The electrons' responses are plain r²SCAN's. The spectrum is of independent electrons on a finer mesh, with the empty bands raised by HSE06's shift. Tauc's line is fitted where α is 30,000 to 200,000 per cm, and no gap is given where it ends well below the cells' lowest transitions. The index is at 633 nm, from ε∞ in a finite field, with that spectrum's dispersion.", "check_against_measurements": {"summary": "Against measurements on dense films and bulk glasses of oxides and oxynitrides, this method's mean error, and its root-mean-square error in a change, were: density 1% low and 5% (45 cases); Young's modulus 18% low and 21% (29 cases); index 1% high and 3% (34 cases); dielectric constant κ 3% low and 37% (76 cases); Tauc gap 13% low and 23% (31 cases, and 1 with no value). Over amorphous materials of all sorts, they were 1% high and 2% for 50 bond lengths, and 1% high and 13% for 53 coordination numbers. No formation energy or thermal conductivity was compared.", "properties": {"density": {"bar": "met", "least_change_taken_as_resolved": "12%"}, "Young's modulus": {"bar": "missed, with an error in a change of 21% (23% among films), against a bar of 11% and 64% for predicting no change", "least_change_taken_as_resolved": "26%"}, "refractive index": {"bar": "missed, with an error in a change of 4.1% among films, against a bar of 3.5% and 19% for predicting no change", "least_change_taken_as_resolved": "7%"}, "dielectric constant κ": {"bar": "missed, with an error in a change of 37% (45% among films), against a bar of 15% and 90% for predicting no change", "least_change_taken_as_resolved": "57%"}, "Tauc gap": {"bar": "missed, with an error in a change of 23%, against a bar of 9% and 39% for predicting no change", "least_change_taken_as_resolved": "26%"}, "mean bond length": {"bar": "missed, with an error in a change of 2.7% among films, against a bar of 2% and 22% for predicting no change", "least_change_taken_as_resolved": "4%"}, "mean coordination number": {"bar": "missed, with an error in a change of 13% (15% among films), against a bar of 10% and 69% for predicting no change", "least_change_taken_as_resolved": "17%"}}}, "known_limit": "In the comparison with measurements, five of nine films with much La or Zr had a calculated κ of 1.6 to 1.8 times the measured one, though two of LaLuO₃ had a third too little. So a rise in κ that comes from adding either may not be real.", "atoms_in_the_cell": {"Hf": 16, "O": 66, "Si": 5, "Zr": 12}, "density_g_per_cm3": 6.797, "youngs_modulus_gpa": 99.591, "mean_coordination": 6.0, "mean_bond_length_angstrom": 2.057, "formation_energy_ev_per_atom": -3.554, "static_dielectric_constant": 17.847, "refractive_index": 2.03, "tauc_gap_ev": 5.297, "bulk_modulus_gpa": 104.363, "shear_modulus_gpa": 37.135, "electronic_dielectric_constant": 4.002, "hse06_gap_between_levels_at_gamma_ev": 5.309, "failures": [], "structure_from_the_learned_potential": {"cubic_cell_side_angstrom": 10.817, "positions_angstrom": {"Hf": [[2.793, 9.845, 0.043], [5.397, 6.822, 0.154], [3.642, 8.862, 3.645], [1.941, 2.931, 3.246], [8.956, 3.183, 8.132], [10.418, 0.977, 3.895], [2.478, 1.987, 8.611], [0.801, 4.656, 10.599], [6.024, 6.297, 7.764], [0.336, 1.194, 0.575], [3.952, 0.626, 5.55], [5.996, 1.36, 9.533], [7.022, 9.548, 3.922], [5.567, 10.023, 1.294], [5.01, 2.619, 2.858], [2.661, 6.429, 1.712]], "O": [[4.497, 5.563, 1.495], [8.188, 0.608, 3.998], [2.581, 8.965, 8.994], [6.92, 3.039, 3.61], [9.83, 5.717, 0.845], [8.588, 1.073, 7.905], [4.53, 0.052, 10.517], [7.821, 5.875, 8.528], [9.667, 1.858, 5.692], [7.972, 7.928, 4.241], [6.149, 8.181, 7.206], [5.075, 9.959, 4.816], [10.637, 3.127, 3.653], [2.956, 0.442, 7.333], [5.72, 4.981, 9.951], [3.504, 6.793, 3.827], [9.626, 4.507, 9.538], [1.068, 7.008, 0.235], [9.58, 0.963, 1.901], [4.935, 4.947, 6.685], [6.01, 0.106, 7.952], [7.516, 10.033, 6.069], [7.976, 9.398, 8.697], [1.294, 1.601, 4.974], [2.164, 3.267, 7.164], [2.831, 5.519, 10.51], [0.067, 10.443, 7.462], [5.632, 1.796, 5.663], [7.231, 6.327, 0.757], [5.523, 8.591, 2.795], [1.195, 1.316, 2.384], [9.527, 7.745, 10.026], [7.638, 9.834, 1.955], [3.653, 7.97, 0.626], [2.946, 6.824, 6.84], [5.866, 0.739, 2.656], [10.713, 3.108, 0.722], [10.017, 4.471, 6.931], [10.014, 8.24, 1.737], [0.006, 9.859, 3.682], [6.363, 8.686, 10.745], [1.765, 4.41, 4.802], [3.532, 1.711, 3.923], [5.713, 2.699, 0.878], [4.379, 2.513, 9.156], [1.79, 0.615, 10.023], [7.078, 5.865, 5.635], [3.564, 10.109, 2.039], [9.358, 7.006, 6.258], [1.737, 8.095, 2.737], [8.27, 3.535, 1.452], [0.954, 9.918, 1.056], [4.606, 6.97, 9.036], [9.845, 0.107, 10.017], [2.149, 3.197, 10.213], [7.152, 0.491, 0.135], [10.806, 2.06, 8.419], [2.616, 9.619, 5.288], [7.517, 3.206, 6.702], [0.688, 7.767, 7.763], [0.939, 5.504, 8.743], [3.346, 3.178, 1.813], [1.281, 4.906, 2.028], [4.548, 4.166, 4.215], [7.398, 2.906, 9.447], [9.1, 5.571, 3.936]], "Si": [[8.426, 6.598, 5.011], [6.875, 9.574, 7.526], [10.31, 7.224, 0.511], [10.047, 0.56, 8.447], [0.486, 9.072, 2.381]], "Zr": [[0.557, 3.211, 6.009], [7.679, 1.535, 1.97], [8.273, 9.391, 10.664], [7.755, 4.738, 10.584], [9.951, 6.339, 8.022], [4.128, 3.86, 0.013], [2.478, 6.883, 8.812], [9.78, 4.444, 2.462], [1.708, 9.398, 7.142], [6.268, 4.013, 5.319], [3.35, 5.513, 5.388], [7.699, 1.254, 5.928]]}}, "structure_relaxed_by_dft": {"cubic_cell_side_angstrom": 10.793, "positions_angstrom": {"Hf": [[2.786, 9.837, 0.044], [5.389, 6.808, 0.164], [3.637, 8.849, 3.631], [1.95, 2.925, 3.22], [8.949, 3.167, 8.111], [10.401, 0.966, 3.899], [2.45, 1.989, 8.573], [0.795, 4.644, 10.568], [6.019, 6.267, 7.753], [0.333, 1.192, 0.578], [3.902, 0.641, 5.523], [5.976, 1.36, 9.514], [7.001, 9.531, 3.921], [5.554, 10.002, 1.289], [5.006, 2.629, 2.821], [2.659, 6.416, 1.718]], "O": [[4.492, 5.533, 1.493], [8.174, 0.599, 3.986], [2.589, 8.95, 8.987], [6.906, 3.024, 3.613], [9.81, 5.699, 0.845], [8.566, 1.061, 7.874], [4.523, 0.069, 10.497], [7.816, 5.857, 8.524], [9.654, 1.858, 5.685], [7.937, 7.899, 4.237], [6.128, 8.155, 7.192], [5.058, 9.964, 4.791], [10.62, 3.107, 3.665], [2.932, 0.431, 7.321], [5.711, 4.976, 9.909], [3.498, 6.779, 3.803], [9.621, 4.472, 9.529], [1.073, 6.999, 0.237], [9.567, 0.943, 1.901], [4.902, 4.941, 6.673], [5.98, 0.096, 7.948], [7.491, 10.015, 6.055], [7.965, 9.377, 8.682], [1.324, 1.586, 4.974], [2.162, 3.273, 7.12], [2.83, 5.509, 10.49], [0.063, 10.399, 7.432], [5.594, 1.805, 5.672], [7.217, 6.305, 0.77], [5.51, 8.571, 2.791], [1.191, 1.303, 2.392], [9.499, 7.713, 9.997], [7.622, 9.805, 1.95], [3.649, 7.955, 0.639], [2.918, 6.861, 6.806], [5.856, 0.745, 2.639], [10.703, 3.105, 0.757], [10.008, 4.458, 6.924], [9.977, 8.229, 1.726], [10.788, 9.825, 3.689], [6.345, 8.666, 10.72], [1.757, 4.418, 4.76], [3.536, 1.711, 3.874], [5.718, 2.704, 0.853], [4.359, 2.503, 9.116], [1.793, 0.619, 10.01], [7.061, 5.845, 5.655], [3.549, 10.096, 2.03], [9.361, 6.989, 6.243], [1.727, 8.073, 2.731], [8.269, 3.517, 1.449], [0.945, 9.904, 1.063], [4.598, 6.959, 9.015], [9.82, 0.094, 10.002], [2.133, 3.191, 10.171], [7.141, 0.493, 0.137], [10.792, 2.031, 8.429], [2.615, 9.622, 5.258], [7.516, 3.203, 6.675], [0.68, 7.765, 7.799], [0.948, 5.486, 8.72], [3.331, 3.157, 1.768], [1.274, 4.902, 2.032], [4.516, 4.159, 4.191], [7.384, 2.893, 9.418], [9.083, 5.55, 3.941]], "Si": [[8.405, 6.576, 5.015], [6.855, 9.55, 7.516], [10.286, 7.205, 0.507], [10.019, 0.532, 8.425], [0.476, 9.051, 2.381]], "Zr": [[0.547, 3.228, 5.957], [7.672, 1.535, 1.964], [8.266, 9.366, 10.659], [7.739, 4.716, 10.56], [9.937, 6.34, 8.018], [4.109, 3.85, 10.778], [2.483, 6.879, 8.809], [9.777, 4.434, 2.465], [1.723, 9.365, 7.121], [6.226, 3.99, 5.318], [3.332, 5.516, 5.372], [7.68, 1.261, 5.904]]}}, "run_times": ["melt and quench on the learned potential PET-MAD-S 1.6 (with VASP's single points, to correct its pressure), 6 runs (99 to 102 atoms): 3,709 to 6,265 s each on 4 vCPUs (AMD EPYC, Intel Xeon).", "r²SCAN+rVV10 relaxation in VASP, 6 runs (99 to 102 atoms): 245 to 2,079 s each on 16 vCPUs (AMD EPYC, Intel Xeon).", "r²SCAN response to a field in VASP, 4 runs (99 to 102 atoms): 1,450 to 2,918 s each on 16 vCPUs (AMD EPYC, Intel Xeon).", "r²SCAN+rVV10 force constants in VASP, 4 runs (99 to 102 atoms): 505 to 747 s each on 16 vCPUs (AMD EPYC, Intel Xeon).", "r²SCAN+rVV10 elastic constants in VASP, 6 runs (99 to 102 atoms): 978 to 1,506 s each on 16 vCPUs (AMD EPYC, Intel Xeon).", "HSE06 levels in VASP, 4 runs (99 to 102 atoms): 139 to 311 s each on 16 vCPUs (AMD EPYC, Intel Xeon).", "r²SCAN optical spectrum in VASP, 4 runs (99 to 102 atoms): 488 to 887 s each on 16 vCPUs (AMD EPYC, Intel Xeon)."]}